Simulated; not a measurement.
{"formula": "SnP2O6", "space_group": "C2/c", "property": "Mössbauer parameters", "of": {"nucleus": "119Sn"}, "method": {"name": "r²SCAN", "program": "dft", "known_error": "In our tests its isomer shifts missed 27 measured ones by 0.12 mm/s on average, and its splittings were typically a quarter off, and too large for tin(II)."}, "notes": ["The parameters are for atoms at rest. Velocities are for the γ ray of 23.87 keV. The splitting has the sign of eQVzz, for the excited level's tabulated quadrupole moment Q of −132 mb (Stone, IAEA, INDC(NDS)-0833, 2021). A site's number counts its element's sites in the structure's order.", "The isomer shift is against CaSnO₃ or SnO₂, from the density at the nucleus by a straight line that is fitted to the measured shifts of 27 sites. How well it ranks similar crystals hasn't been tested.", "Spin–orbit coupling is left out, which can move the gradients at and beside Sn. In our tests it moved some heavy elements' by next to nothing, and Bi's in Bi₂Se₃ by over half.", "The remaining notes are on the crystal's structure and ground state.", "The gap in r²SCAN is typically 20 to 30% too narrow, by our tests."], "caution": "The crystal's structure or ground state is in some doubt; see the notes after the results.", "structure": {"cell": {"a": 13.463, "b": 9.289, "c": 11.198, "beta": 122.3}, "sites": [["Sn", "4c", 0.25, 0.25, 0], ["Sn", "4e", 0, 0.0047, 0.25], ["P", "8f", 0.0134, 0.2974, 0.0475], ["P", "8f", 0.1871, 0.4718, 0.6718], ["O", "8f", 0.0101, 0.1734, 0.3858], ["O", "8f", 0.0487, 0.2672, 0.9448], ["O", "8f", 0.1074, 0.3991, 0.1729], ["O", "8f", 0.1017, 0.3954, 0.5222], ["O", "8f", 0.2196, 0.3765, 0.7929], ["O", "8f", 0.2164, 0.0342, 0.8421]], "relaxed_in": "r²SCAN", "starting_structure": "a calculated one from the Alexandria database"}, "values": {"sites": {"Sn1": {"isomer_shift_mm_per_s": 4.65, "quadrupole_splitting_mm_per_s": 0.47, "Vzz_1e21_V_per_m2": -5.62, "asymmetry": 0.05, "Vzz_axis": "at 64° to its shortest bond (to O)"}, "Sn2": {"isomer_shift_mm_per_s": 3.98, "quadrupole_splitting_mm_per_s": 1.51, "Vzz_1e21_V_per_m2": -17.4, "asymmetry": 0.55, "Vzz_axis": "along b"}}, "mean_isomer_shift_mm_per_s": 4.32}, "ground_state": {"method": "r²SCAN", "program": "dft", "energy_above_hull_meV_per_atom": 69, "magnetic_order": "none"}, "notes_on_the_results": {"notes": ["By Löwdin's projections, Sn1's valence shell holds 1.92 s and 0.97 p electrons, of which the p orbital along the axis of Vzz holds 0.36 electrons, and the two across it 0.31 each on average; Sn2's valence shell holds 1.83 s and 1.05 p electrons, of which the p orbital along the axis of Vzz holds 0.45 electrons, and the two across it 0.30 each on average. These counts move charge from anions to cations, so they compare only between sites with like neighbours, and to about 0.03 electron. In our tests an imbalance of under 0.2 electron followed the gradient poorly. In a few test crystals an s electron was worth about +3.6 mm/s of shift, and a p electron −0.4.", "The remaining notes are on the crystal's structure and ground state.", "Another structure of this formula, one from the Materials Project in space group Pbca, lies 55 meV per atom below the crystal."]}, "run_times": {"this_property": ["r²SCAN single point with electric field gradients (36 atoms, 64 k-points): 16 s on 16 vCPUs (Intel Xeon).", "r²SCAN single point (36 atoms, 64 k-points): 42 s on 16 vCPUs (Intel Xeon).", "Together these used 15 vCPU-minutes."]}}